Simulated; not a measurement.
{"formula": "TiCu3Zn4", "space_group": "P4/mmm", "property": "plasma frequency and Fermi velocity", "method": {"name": "r²SCAN", "program": "The DFT code and BoltzTraP2 26.3.1", "known_error": "In our tests on 28 metals, its plasma frequencies missed the measured ones by 13% in the median and were mostly too high, most of all in the magnets Fe and FeSn, at 1.7 and 2.6 times the measured."}, "notes": ["BoltzTraP2 interpolated the bands from 266 irreducible k-points. The sums over the Fermi surface are at 300 K, without spin–orbit coupling. The plasma frequency is Drude's, unscreened. All electrons are taken to have one mean free path λ, which isn't calculated. Correlations that make electrons heavier are left out.", "These are the figures of the magnetic order that is given, and can change much with that order.", "The remaining notes are on the crystal's structure and ground state.", "r²SCAN can give a metal moments that are too large, or that the real one lacks, and can choose the wrong order."], "values": {"plasma_frequency_eV": 4.27, "rms_fermi_velocity_1e5_m_per_s": 5.13, "resistivity_times_mean_free_path_1e-16_ohm_m2": 15.7, "lowest_plasma_frequency_eV": 2.63, "highest_plasma_frequency_eV": 4.89, "resistivity_times_mean_free_path_along_best_axis_1e-16_ohm_m2": 12.4, "resistivity_times_mean_free_path_along_worst_axis_1e-16_ohm_m2": 33.2}, "structure": {"cell": {"a": 3.952, "c": 6.791}, "sites": [["Ti", "1a", 0, 0, 0], ["Cu", "1b", 0, 0, 0.5], ["Cu", "1c", 0.5, 0.5, 0], ["Cu", "1d", 0.5, 0.5, 0.5], ["Zn", "4i", 0, 0.5, 0.2655]], "relaxed_in": "r²SCAN", "starting_structure": "a calculated one from the Alexandria database"}, "ground_state": {"method": "r²SCAN", "program": "dft", "energy_above_hull_meV_per_atom": 57, "magnetic_order": "antiferromagnetic"}, "notes_on_the_results": {"notes": ["The plasma frequency is 4.89 eV in the ab plane and 2.63 along c, with a root mean square of 4.27. On their own k-mesh, these sums have 0.35 states per eV and atom at the Fermi level.", "The resistivity times λ is 12.4 × 10⁻¹⁶ Ω m² in the ab plane and 33.2 along c, with a harmonic mean of 15.7."]}, "run_times": {"this_property": ["r²SCAN single point with band energies, 5 runs (16 atoms, 484 k-points, spin-polarised): from 26 s (bands at 56 k-points) to 90 s (bands at 320 k-points) on 16 vCPUs (AMD EPYC), summing to 4.5 min.", "BoltzTraP2, band interpolation and Boltzmann transport, 3 runs (16 atoms): from 9 s (22 bands, 56 irreducible k-points) to 13 s (24 bands, 266 irreducible k-points) on 4 vCPUs (AMD EPYC), summing to 31 s.", "Together these used 73 vCPU-minutes."]}}